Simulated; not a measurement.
{"formula": "K2TlYO4", "space_group": "P2/m", "property": "orbital make-up of the electronic states", "method": {"name": "r²SCAN, with Löwdin's projections of the states", "program": "our DFT code", "known_error": "In our tests on 61 crystals, our DFT code and VASP agreed within 0.05 eV on a centre and 1 point on a share nine times in ten, but another choice of orbitals often changes a share by 10 to 60% of itself, and typically moves a centre by 0.1 eV, or by 0.3 for an early metal's d and 0.7 for a metal's p."}, "notes": ["Our DFT code projects the states on free atoms' orbitals, made orthogonal by Löwdin's method, and our own script averages over energy, so counts and shares are approximate.", "A shell's centre is the mean energy of the middle 80% of its filled states, over all its element's atoms, and its marks are the means around their 10% and 90% points. Its count includes its share of the bonds, so a formally empty shell has one too.", "What a shell has below the lowest energy that is counted, as in the 2s bands of N, O and F, is left out, so its count can be short.", "Energies are from the valence-band top, and states are counted down to −12 eV, or −17 for K 3p and Tl 6s. A shell may have gaps between its marks, so its centre is a mean and needn't be a level. Weight in a distant band can pull a mark far out, and the centre too.", "The shares of the highest filled and the lowest empty state are means over any states that are degenerate with them. Those within 0.3 eV can differ, since a flatter band nearby can outweigh that state.", "The rest of the states lies in shells that aren't named, such as most elements' outer s, or in no orbital, as between the atoms. At the lowest empty state it is so large that the named shells are a poor description. Most metals' empty p shells aren't projected on, so their neighbours' counts and shares take in part of that weight.", "The d shell of Y is wide enough to take in part of the neighbours' states, so its weight in the filled states can be too high.", "These states are calculated without spin–orbit coupling, which would split Tl 6p.", "The remaining notes are on the crystal's structure and ground state.", "The gap in r²SCAN is typically 20 to 30% too narrow, by our tests."], "structure": {"cell": {"a": 5.946, "b": 3.448, "c": 6.526, "beta": 108.31}, "sites": [["K", "1a", 0, 0, 0], ["K", "1e", 0.5, 0.5, 0], ["Tl", "1f", 0, 0.5, 0.5], ["Y", "1g", 0.5, 0, 0.5], ["O", "2m", 0.2329, 0, 0.694], ["O", "2n", 0.2787, 0.5, 0.3064]], "relaxed_in": "r²SCAN", "starting_structure": "a calculated one from the Alexandria database"}, "values": {"filled_shells": {"K 3p": {"electrons_per_atom": 6.0, "centre_eV": -12.16, "lower_mark_eV": -12.6, "upper_mark_eV": -11.9}, "Tl 6s": {"electrons_per_atom": 0.9, "centre_eV": -4.84, "lower_mark_eV": -7.2, "upper_mark_eV": -4.6}, "Tl 6p": {"electrons_per_atom": 0.7, "centre_eV": -2.2, "lower_mark_eV": -2.9, "upper_mark_eV": -1.4}, "Y 4d": {"electrons_per_atom": 1.2, "centre_eV": -1.86, "lower_mark_eV": -4.0, "upper_mark_eV": -0.8}, "O 2p": {"electrons_per_atom": 5.0, "centre_eV": -1.2, "lower_mark_eV": -3.0, "upper_mark_eV": -0.2}}, "shares_within_0.3_eV_of_the_valence_band_top_percent": {"O 2p": 92, "Y 4d": 1, "the rest": 6}, "shares_within_0.3_eV_of_the_conduction_band_bottom_percent": {"Tl 6s": 28, "O 2p": 27, "Y 4d": 5, "the rest": 39}, "shares_of_the_highest_filled_state_percent": {"O 2p": 93, "the rest": 7}, "shares_of_the_lowest_empty_state_percent": {"Tl 6s": 27, "O 2p": 23, "Y 4d": 6, "the rest": 44}}, "ground_state": {"method": "r²SCAN", "program": "our DFT code", "energy_above_hull_meV_per_atom": 21, "magnetic_order": "none"}, "notes_on_the_results": {"notes": ["The highest energy at which K 3p holds most of the states is −11.86 eV, and the next band begins 1.90 eV above that."]}, "run_times": {"this_property": ["Our DFT code, r²SCAN single point with density of states (8 atoms, 140 k-points, 1,440-point k-mesh for the density of states): 24 s on 16 vCPUs (Intel Xeon)."]}}